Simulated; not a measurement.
{"material": "amorphous SiO₂/largely crystalline HfO₂ with an oxide layer of 75% Mo and 25% Te", "family": "dipole layers between amorphous silica and largely crystalline hafnia", "design": {"dopant": "Te", "codopant": "Mo", "share": 75}, "added_cations_1e14_per_cm2": {"Mo": 5.44, "Te": 1.81}, "method": "Learned potentials made this structure. NEP89 quenched the two films, and PET-MAD relaxed them, and then, with every mass set to 25 u, melted the middle of the stack at 5000 K, held it at 3200 K for 4.5 ps, cooled it to 1400 K in 9 ps and then to 100 K, and relaxed it. r²SCAN at 500 eV (PAW, Γ point, dipole correction) then relaxed it for up to 12 steps, towards 0.12 eV/Å. Atoms tagged 0 stayed where the potentials put them, and those tagged 2 moved as one body. The undoped stacks' and crystalline oxides' values were calculated beforehand in the DFT code, with the same PAW files. A threshold shift is the vacuum step of a blank, which is the same stack with a layer of HfO₂, less this stack's.", "check_against_measurements": "This method missed its check: for six elements, differences between mean shifts were 0.32 V off, where 0.25 was allowed and predicting no change gives 0.44. That supports a large change's direction, and not its size. The other quantities are unchecked. No measured shift was compared for Mo. No measured shift was compared for Te.", "limits": "There is no silicon channel, gate metal or fixed charge, and the layer was put at the interface by hand. The potentials have no explicit long-range electrostatics. PET-MAD's energies favour large dipoles more than r²SCAN's do, so it probably exaggerates differences between layers. The slab's free faces can set its gap. The melt's height is fixed by an assumed volume for each oxide, which the added thickness mostly repeats.", "note": "This is one small glass. Its step scatters from glass to glass by 0.6 to 1.2 V, depending on the layer, so only the mean of many is a prediction. A state's shares are as the DFT code divides it among the atoms, and another division would give other shares.", "zero_of_the_shifts": "The blank only adds HfO₂ to HfO₂, which should shift nothing, yet its vacuum step lies 0.26 ± 0.05 V from that of the stack with no layer, for an unknown cause. So the zero of these shifts is unsure by about that much, and those from the blank were mostly more negative than the measured ones.", "threshold_shift_of_all_cells_V": {"mean": -0.479, "standard_error": 0.072, "cells": 123, "mean_from_the_stack_with_no_layer": -0.195}, "left_out_of_the_mean_because": "the gap was under 0.2 eV", "r2SCAN": {"vacuum_step_hafnia_less_silica_eV": -2.432, "slab_gap_eV": 0.029, "highest_filled_state_shares": {"O": 0.96, "Si": 0.04, "Hf": 0.0, "Mo": 0.0, "Te": 0.0}, "lowest_empty_state_shares": {"O": 0.35, "Si": 0.0, "Hf": 0.04, "Mo": 0.61, "Te": 0.0}, "threshold_shift_V": 0.737, "largest_force_left_eV_per_angstrom": 1.355, "dopants": {"Mo": {"effective_coordination_number": 4.19, "oxygen_bond_angstrom": 1.795, "share_of_its_oxygens_on_Si": 0.08, "share_of_its_oxygens_on_Hf": 0.5}, "Te": {"effective_coordination_number": 2.94, "oxygen_bond_angstrom": 1.879, "share_of_its_oxygens_on_Si": 0.5, "share_of_its_oxygens_on_Hf": 0.5}}, "Si_O_Si_bridges": 45, "oxygens_on_one_Si": 6, "O_O_bonds": 0}, "structure_from_the_learned_potentials": {"cell_angstrom": [10.5, 10.5, 31.0], "elements": "O O O O O Si Si O O O O O O O Si O O Si O O O Si Si Si Si O O Si O O O Si O Si O O O O O O O Si O O O Si O Si O O Si Si O O Si O Si O O Si Si O O O Si O Si O O Si O Si O O O O Hf Hf O Hf Hf O O O O O O O O Hf O O Hf Hf O Hf O Hf Hf O O O Hf O Hf Hf O Hf O Hf O O O O Hf O Hf Hf O Hf O Hf O Hf O O O O O O O O O O O O O O O Hf Hf Hf O O O O Mo O O O O O Mo O Mo O O O O Mo O Te O O O O Mo Te O Mo O O O O", "tags": "000100001100000111100001011101001111100100100110101111101101001110011110211212212211111222212122211111211222112122121222111211122212112221212112111111111111111111111111111111", "positions_angstrom": [[8.595, 2.858, 5.394], [7.49, 2.323, 7.704], [4.572, 2.184, 7.988], [3.836, 6.566, 17.892], [8.938, 7.068, 8.645], [7.246, 3.088, 6.295], [4.482, 1.883, 6.399], [7.182, 4.684, 6.578], [8.128, 3.195, 9.978], [4.77, 0.009, 9.703], [0.291, 10.341, 8.058], [3.583, 8.041, 5.942], [9.866, 8.601, 6.352], [5.073, 6.066, 6.506], [10.054, 2.414, 5.996], [10.083, 4.633, 11.803], [8.825, 2.353, 13.135], [4.465, 1.589, 9.468], [2.931, 1.821, 9.996], [5.875, 2.416, 5.715], [7.478, 7.368, 6.544], [3.532, 6.531, 6.546], [8.811, 2.454, 8.626], [4.818, 9.105, 13.932], [6.568, 6.095, 7.081], [6.492, 6.223, 11.234], [2.674, 9.067, 10.639], [2.358, 1.873, 11.487], [2.935, 6.519, 8.067], [3.373, 4.837, 10.144], [10.207, 0.818, 5.658], [3.209, 9.513, 6.53], [2.851, 3.229, 12.22], [10.038, 8.802, 11.812], [0.888, 9.31, 12.587], [2.845, 0.573, 12.33], [9.131, 1.152, 9.519], [2.65, 5.409, 5.732], [6.499, 6.269, 8.702], [5.521, 2.442, 10.302], [4.184, 0.282, 6.154], [2.167, 3.931, 6.273], [0.97, 5.731, 9.769], [8.343, 9.506, 8.171], [10.048, 2.59, 7.606], [6.315, 7.268, 10.002], [6.746, 3.628, 12.099], [9.527, 10.202, 9.068], [4.533, 5.146, 12.528], [0.786, 3.398, 5.57], [3.19, 4.763, 11.761], [2.435, 9.484, 12.17], [10.056, 9.385, 10.33], [4.798, 7.852, 9.767], [0.534, 5.892, 11.327], [2.064, 4.099, 7.908], [3.876, 9.151, 9.548], [3.471, 8.691, 13.126], [1.741, 9.798, 5.934], [6.146, 5.108, 12.337], [8.673, 8.107, 7.376], [3.147, 9.31, 8.132], [10.2, 7.19, 11.741], [5.196, 7.795, 14.874], [7.212, 9.751, 11.808], [3.262, 2.797, 5.869], [2.335, 5.307, 8.978], [7.032, 8.671, 10.575], [7.203, 0.868, 11.434], [7.001, 2.468, 10.965], [8.651, 9.318, 12.499], [0.245, 10.005, 6.468], [4.003, 2.783, 25.539], [10.392, 2.769, 21.903], [2.742, 2.952, 18.518], [1.562, 2.782, 25.6], [9.027, 1.132, 21.464], [2.711, 4.532, 25.174], [9.211, 8.031, 23.585], [1.074, 9.691, 20.215], [0.122, 6.281, 24.075], [9.252, 9.786, 25.536], [8.061, 6.207, 21.429], [0.094, 6.071, 21.924], [10.313, 9.818, 21.839], [5.079, 9.777, 21.954], [2.535, 5.075, 19.832], [9.251, 2.786, 25.538], [6.81, 2.784, 25.593], [2.71, 1.031, 25.173], [6.491, 1.034, 23.775], [2.399, 7.898, 20.002], [7.957, 4.533, 25.167], [3.902, 4.639, 21.426], [1.561, 9.78, 25.598], [0.124, 2.783, 24.07], [9.214, 1.04, 23.582], [1.205, 2.742, 19.991], [3.653, 0.983, 21.491], [4.394, 10.378, 14.891], [7.833, 3.002, 21.434], [2.459, 0.762, 19.699], [2.71, 8.03, 25.176], [5.004, 0.933, 19.923], [3.806, 1.258, 18.127], [5.372, 6.284, 24.065], [6.487, 4.534, 23.776], [7.958, 8.033, 25.168], [10.484, 0.125, 15.503], [6.279, 2.732, 20.027], [3.963, 1.034, 23.588], [7.773, 8.52, 19.825], [6.811, 6.284, 25.591], [4.004, 9.786, 25.545], [8.825, 8.05, 21.413], [3.962, 8.038, 23.588], [3.793, 8.027, 21.553], [7.96, 1.034, 25.165], [1.239, 1.032, 23.784], [0.126, 9.781, 24.069], [4.976, 6.316, 21.937], [9.089, 4.553, 21.471], [2.597, 2.807, 21.415], [5.373, 2.783, 24.067], [2.229, 0.684, 16.779], [7.811, 9.89, 21.962], [0.053, 4.543, 19.934], [1.237, 4.534, 23.788], [1.563, 6.281, 25.606], [4.006, 6.284, 25.542], [2.553, 9.764, 21.716], [6.811, 9.784, 25.593], [8.685, 0.239, 17.481], [9.737, 5.025, 16.714], [9.208, 4.539, 23.583], [3.959, 4.537, 23.586], [9.252, 6.283, 25.547], [5.114, 2.813, 21.805], [1.239, 8.028, 23.787], [6.555, 9.886, 20.446], [5.372, 9.784, 24.07], [4.169, 4.338, 17.835], [7.556, 1.058, 19.962], [6.488, 8.034, 23.777], [2.408, 4.753, 16.594], [4.087, 2.295, 16.143], [1.254, 6.326, 20.445], [0.728, 1.901, 11.599], [1.065, 7.037, 15.58], [7.936, 3.734, 18.843], [10.49, 7.814, 20.224], [0.62, 9.578, 18.192], [10.349, 0.368, 17.181], [5.058, 4.503, 19.734], [8.969, 3.493, 17.411], [10.474, 1.088, 19.992], [5.101, 8.289, 19.92], [4.202, 9.654, 17.69], [8.011, 2.907, 16.178], [10.299, 3.057, 12.761], [5.46, 5.178, 16.306], [2.962, 1.217, 15.118], [1.94, 5.724, 12.169], [5.356, 2.655, 18.133], [0.997, 6.516, 18.335], [6.295, 7.759, 17.413], [4.762, 8.031, 18.153], [6.504, 6.461, 15.452], [6.037, 9.487, 12.936], [0.998, 5.815, 16.737], [6.749, 5.588, 13.777], [2.485, 6.33, 21.875], [10.416, 2.39, 17.682], [0.606, 3.313, 14.245]]}, "structure_after_r2SCAN": {"cell_angstrom": [10.5, 10.5, 31.0], "elements": "O O O O O Si Si O O O O O O O Si O O Si O O O Si Si Si Si O O Si O O O Si O Si O O O O O O O Si O O O Si O Si O O Si Si O O Si O Si O O Si Si O O O Si O Si O O Si O Si O O O O Hf Hf O Hf Hf O O O O O O O O Hf O O Hf Hf O Hf O Hf Hf O O O Hf O Hf Hf O Hf O Hf O O O O Hf O Hf Hf O Hf O Hf O Hf O O O O O O O O O O O O O O O Hf Hf Hf O O O O Mo O O O O O Mo O Mo O O O O Mo O Te O O O O Mo Te O Mo O O O O", "tags": "000100001100000111100001011101001111100100100110101111101101001110011110211212212211111222212122211111211222112122121222111211122212112221212112111111111111111111111111111111", "positions_angstrom": [[8.595, 2.858, 5.394], [7.49, 2.323, 7.704], [4.572, 2.184, 7.988], [5.305, 7.585, 17.907], [8.938, 7.068, 8.645], [7.246, 3.088, 6.295], [4.482, 1.883, 6.399], [7.182, 4.684, 6.578], [8.216, 3.264, 9.958], [4.86, 0.062, 9.655], [0.291, 10.341, 8.058], [3.583, 8.041, 5.942], [9.866, 8.601, 6.352], [5.073, 6.066, 6.506], [10.054, 2.414, 5.996], [10.178, 4.728, 11.971], [9.054, 2.349, 13.274], [4.541, 1.638, 9.479], [3.027, 1.867, 10.055], [5.875, 2.416, 5.715], [7.478, 7.368, 6.544], [3.532, 6.531, 6.546], [8.811, 2.454, 8.626], [5.031, 9.185, 13.88], [6.568, 6.095, 7.081], [6.679, 6.352, 11.21], [2.814, 9.166, 10.678], [2.504, 1.959, 11.56], [2.935, 6.519, 8.067], [3.42, 4.866, 10.118], [10.207, 0.818, 5.658], [3.209, 9.513, 6.53], [3.049, 3.316, 12.254], [10.189, 8.878, 11.808], [1.034, 9.379, 12.601], [2.986, 0.669, 12.421], [9.104, 1.145, 9.514], [2.65, 5.409, 5.732], [6.499, 6.269, 8.702], [5.612, 2.494, 10.307], [4.184, 0.282, 6.154], [2.167, 3.931, 6.273], [0.995, 5.707, 9.821], [8.343, 9.506, 8.171], [10.048, 2.59, 7.606], [6.468, 7.359, 9.943], [6.888, 3.718, 12.094], [9.527, 10.202, 9.068], [4.711, 5.256, 12.461], [0.786, 3.398, 5.57], [3.343, 4.841, 11.739], [2.591, 9.583, 12.216], [10.154, 9.437, 10.326], [4.933, 7.943, 9.742], [0.644, 5.931, 11.39], [2.064, 4.099, 7.908], [3.961, 9.206, 9.523], [3.674, 8.779, 13.12], [1.741, 9.798, 5.934], [6.329, 5.225, 12.288], [8.673, 8.107, 7.376], [3.147, 9.31, 8.132], [10.344, 7.263, 11.781], [5.573, 7.904, 14.771], [7.373, 9.854, 11.754], [3.262, 2.797, 5.869], [2.335, 5.307, 8.978], [7.174, 8.778, 10.537], [7.346, 0.981, 11.457], [7.096, 2.554, 10.953], [8.793, 9.396, 12.49], [0.245, 10.005, 6.468], [5.722, 3.801, 25.479], [12.067, 3.781, 21.877], [4.116, 3.929, 18.351], [3.28, 3.8, 25.54], [10.664, 2.167, 21.371], [4.429, 5.549, 25.114], [10.93, 9.049, 23.525], [2.75, 10.708, 20.185], [1.841, 7.299, 24.015], [10.97, 10.804, 25.476], [9.748, 7.221, 21.426], [1.811, 7.053, 21.901], [12.004, 10.886, 21.786], [6.799, 10.78, 21.87], [4.249, 6.0, 19.784], [10.97, 3.804, 25.478], [8.528, 3.802, 25.533], [4.428, 2.049, 25.113], [8.209, 2.052, 23.714], [4.051, 8.919, 19.934], [9.675, 5.551, 25.107], [5.61, 5.66, 21.399], [3.28, 10.798, 25.538], [1.843, 3.801, 24.009], [10.932, 2.058, 23.522], [2.871, 3.756, 20.047], [5.374, 1.976, 21.418], [4.713, 10.364, 14.951], [9.521, 4.036, 21.227], [4.066, 1.817, 19.732], [4.429, 9.048, 25.115], [6.638, 1.893, 19.774], [5.256, 2.254, 17.981], [7.091, 7.302, 24.005], [8.205, 5.552, 23.716], [9.676, 9.05, 25.107], [12.095, 0.58, 15.394], [7.879, 3.696, 19.855], [5.682, 2.052, 23.528], [9.445, 9.47, 19.76], [8.529, 7.302, 25.531], [5.722, 10.804, 25.485], [10.479, 9.065, 21.369], [5.68, 9.055, 23.528], [5.493, 9.03, 21.463], [9.678, 2.052, 25.105], [2.957, 2.05, 23.724], [1.844, 10.799, 24.009], [6.696, 7.346, 21.887], [10.775, 5.573, 21.432], [4.32, 3.817, 21.405], [7.091, 3.801, 24.006], [3.361, 1.818, 16.854], [9.483, 10.922, 21.855], [1.734, 5.539, 19.92], [2.955, 5.552, 23.728], [3.282, 7.299, 25.546], [5.725, 7.302, 25.482], [4.269, 10.756, 21.676], [8.53, 10.802, 25.533], [10.07, 0.674, 17.204], [11.228, 5.887, 16.583], [10.927, 5.557, 23.523], [5.678, 5.555, 23.525], [10.97, 7.301, 25.487], [6.837, 3.76, 21.727], [2.957, 9.046, 23.726], [8.229, 10.868, 20.314], [7.091, 10.802, 24.01], [5.512, 5.438, 18.034], [9.207, 2.042, 19.833], [8.207, 9.052, 23.716], [3.852, 5.802, 16.542], [5.656, 2.38, 15.895], [2.902, 7.335, 20.387], [0.876, 2.01, 11.677], [2.477, 8.1, 15.69], [9.404, 4.598, 18.551], [12.174, 8.832, 20.272], [2.09, 10.498, 18.239], [11.721, 1.012, 17.018], [6.755, 5.513, 19.739], [10.266, 4.35, 17.018], [12.077, 2.16, 19.898], [6.757, 9.306, 19.754], [5.39, 10.644, 17.712], [9.08, 4.118, 15.824], [10.485, 3.137, 12.886], [6.677, 5.897, 16.373], [4.077, 1.73, 15.1], [2.083, 5.782, 12.183], [6.677, 3.708, 18.048], [2.519, 7.45, 18.36], [7.518, 8.911, 16.963], [6.192, 9.09, 18.023], [7.222, 6.971, 15.048], [6.195, 9.614, 12.863], [2.404, 6.782, 16.739], [6.982, 5.698, 13.72], [4.2, 7.337, 21.788], [11.438, 2.997, 17.197], [0.856, 3.38, 14.325]]}, "run_times": ["melt and quench of 2 cells with the learned potential PET-MAD, 64 runs (174 atoms): 2,649 to 7,517 s each on 4 vCPUs (AMD EPYC, Intel Xeon).", "r²SCAN relaxation, 128 runs (174 atoms): 119 to 996 s each on 16 vCPUs (AMD EPYC, Intel Xeon).", "HSE06 single point, 4 runs (174 atoms): 611 to 1,104 s each on 16 vCPUs (AMD EPYC, Intel Xeon)."]}